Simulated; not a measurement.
{"formula": "LaRhPdSn", "space_group": "P-6m2", "property": "optical response and colour of a metal", "method": {"name": "r²SCAN", "program": "dft", "known_error": "In our tests on 21 metals, its reflectance near 633 nm missed the measured one by 4 percentage points in the median, but by 19 to 28 in copper, TiN and AuAl₂, and in an earlier test by 38 in VN."}, "notes": ["The spectrum is that of independent particles, without local fields or spin–orbit coupling. The free electrons' damping isn't calculated, but taken as 0.1 eV. The transitions between bands are smeared by 0.1 eV, and their lifetimes, which would smooth peaks and dips, are left out.", "A reflectance is a flat surface's at normal incidence, and the colour is that of its mirror reflection in daylight. They and ε are means over polarisations. The film is free-standing and has that mean ε, and the sunlight is AM1.5G. The sphere is far smaller than the wavelength, and a value for a range is a mean over photon energy.", "r²SCAN misplaces the f levels of La, so the transitions from or to them are unreliable.", "The lowest plasmon is taken as the first energy at which ε₁ rises through zero with an ε₂ under 2, or under 5 if that zero is sharp. The strongest peak of energy loss can lie far higher. Over 8 eV ε₁ often grazes zero, so the plasmon can be many eV wide, and another zero could have counted. Its energy hasn't been tested against measurement."], "values": {"unscreened_plasma_energy_of_free_electrons_eV": 4.58, "least_unscreened_plasma_energy_over_polarisations_eV": 3.01, "polarisation_of_plasmon_and_onset": "across c", "lowest_plasmon_eV": 11.98, "interband_onset_eV": null, "reflectance_percent": {"450 nm": 45, "550 nm": 46, "633 nm": 51, "650 nm": 51}, "permittivity_at_633_nm": {"ε1": -1.8, "ε2": 15}, "interband_ε2": {"0.5 eV": 82, "0.75 eV": 24, "1 eV": 15, "1.25 eV": 12, "1.5 eV": 11, "2 eV": 14, "3 eV": 8.5, "5 eV": 7.9}, "plasmonic_quality_−ε1/ε2_at_633_nm": 0.12, "colour_CIELAB": {"L*": 74, "a*": 3, "b*": 3, "C*": 5}, "sunlight_absorbed_by_an_opaque_piece_percent": 43, "daylight_through_a_10_nm_film_percent": 36, "width_of_hyperbolic_range_eV": 0.0, "absorption_of_a_small_sphere_in_water_um2_per_um3": {"400 to 700 nm": 22, "700 to 1350 nm": 8.2}, "mean_interband_ε2_from_800_to_2500_nm": 22}, "structure": {"cell": {"a": 4.581, "c": 9.542}, "sites": [["La", "1a", 0, 0, 0], ["La", "1d", "1/3", "2/3", 0.5], ["Rh", "2g", 0, 0, 0.3139], ["Pd", "2h", "1/3", "2/3", 0.1724], ["Sn", "2i", "2/3", "1/3", 0.2583]], "relaxed_in": "r²SCAN", "starting_structure": "a calculated one from the Open Quantum Materials Database"}, "ground_state": {"method": "r²SCAN", "program": "dft", "energy_above_hull_meV_per_atom": 43, "magnetic_order": "none"}, "notes_on_the_results": {"notes": ["The free electrons' plasma energy is 4.58 eV (5.2 across c and 3.0 along c). The plasmon is given for light polarised across c, where the crystal conducts best. That polarisation's ε₁ first rises through zero at 3.14 eV, but with an ε₂ of 7.2 that is too damped to count as a plasmon. The lowest zero that is sharp, or has little loss, is the plasmon at 11.98 eV.", "Up to 8 eV, the mean ε₂ of the transitions between bands has local peaks of 15 at 1.8 eV and 10 at 4.4 eV. For light polarised across c, the ε₂ of the transitions between bands is already over 1 at 0.3 eV, the lowest energy that is looked at, so no onset is given. A clear window, in which it stays under 1 just above the plasmon, is looked for only where the plasmon lies under 5 eV.", "At 633 nm, depending on the polarisation, it reflects 52% across c and 49% along c, a contrast of 2 points by the unrounded values.", "Between 0.5 and 5 eV, a small sphere of it in water absorbs with its most prominent peak at 3.48 eV, where its cross-section for each volume is 36 μm² per μm³ and ε is 0.64 + 7.1i for the polarisation that absorbs most. By 5 eV that cross-section has risen further, to 60. The sphere's plasmon needs ε₁ near −3.5 and a small ε₂.", "From 2.12 eV to 3.13 eV, ε₁ is negative for one polarisation and positive for another, and that is the widest of several such stretches. But to count as hyperbolic it has to be larger in size than ε₂ in both, and no such range is 0.05 eV wide. Within that stretch it comes nearest at 2.89 eV, where ε is −2.8 + 9.3i across c and 3.3 + 11i along c."]}, "run_times": {"this_property": ["r²SCAN single point with independent-particle optics (8 atoms, 500 k-points, 155 bands, k·p interpolation between the k-points): 3.9 min on 4 vCPUs (Intel Xeon)."]}}